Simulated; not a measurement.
{"formula": "V3RhIr2", "space_group": "P4/mmm", "property": "optical response and colour of a metal", "method": {"name": "r²SCAN", "program": "dft", "known_error": "In our tests on 21 metals, its reflectance near 633 nm missed the measured one by 4 percentage points in the median, but by 19 to 28 in copper, TiN and AuAl₂, and in an earlier test by 38 in VN."}, "notes": ["The spectrum is that of independent particles, without local fields or spin–orbit coupling. The free electrons' damping isn't calculated, but taken as 0.1 eV. The transitions between bands are smeared by 0.1 eV, and their lifetimes, which would smooth peaks and dips, are left out.", "A reflectance is a flat surface's at normal incidence, and the colour is that of its mirror reflection in daylight. They and ε are means over polarisations. The film is free-standing and has that mean ε, and the sunlight is AM1.5G. The sphere is far smaller than the wavelength, and a value for a range is a mean over photon energy.", "These are the figures of the magnetic order that is given, and can change much with that order. The plasma energy and colour can be far off if the moments are false.", "The lowest plasmon is taken as the first energy at which ε₁ rises through zero with an ε₂ under 2, or under 5 if that zero is sharp. The strongest peak of energy loss can lie far higher. Over 8 eV ε₁ often grazes zero, so the plasmon can be many eV wide, and another zero could have counted. Its energy hasn't been tested against measurement."], "caution": "The crystal's structure or ground state is in some doubt; see the notes after the results.", "values": {"unscreened_plasma_energy_of_free_electrons_eV": 6.04, "least_unscreened_plasma_energy_over_polarisations_eV": 5.23, "polarisation_of_plasmon_and_onset": "across c", "lowest_plasmon_eV": 12.15, "interband_onset_eV": null, "reflectance_percent": {"450 nm": 64, "550 nm": 64, "633 nm": 61, "650 nm": 61}, "permittivity_at_633_nm": {"ε1": 8.0, "ε2": 38}, "interband_ε2": {"0.5 eV": 41, "0.75 eV": 29, "1 eV": 26, "1.25 eV": 29, "1.5 eV": 36, "2 eV": 38, "3 eV": 27, "5 eV": 11}, "colour_CIELAB": {"L*": 84, "a*": -1, "b*": 0, "C*": 2}, "sunlight_absorbed_by_an_opaque_piece_percent": 36, "daylight_through_a_10_nm_film_percent": 10, "width_of_hyperbolic_range_eV": 0.0, "absorption_of_a_small_sphere_in_water_um2_per_um3": {"400 to 700 nm": 7.8, "700 to 1350 nm": 3.8}, "mean_interband_ε2_from_800_to_2500_nm": 30}, "structure": {"cell": {"a": 2.752, "c": 10.831}, "sites": [["V", "1a", 0, 0, 0], ["V", "2g", 0, 0, 0.3331], ["Rh", "1d", 0.5, 0.5, 0.5], ["Ir", "2h", 0.5, 0.5, 0.1693]], "relaxed_in": "r²SCAN", "starting_structure": "a calculated one from the Alexandria database"}, "ground_state": {"method": "r²SCAN", "program": "dft", "energy_above_hull_meV_per_atom": 49, "magnetic_order": "ferromagnetic", "kind_of_order_is_decided_in_this_method": false}, "notes_on_the_results": {"notes": ["The free electrons' plasma energy is 6.04 eV (6.4 across c and 5.2 along c). The plasmon is given for light polarised across c, where the crystal conducts best. That polarisation's ε₁ first rises through zero at 1.06 eV, but with an ε₂ of 33 that is too damped to count as a plasmon. The lowest zero that is sharp, or has little loss, is the plasmon at 12.15 eV.", "Up to 8 eV, the mean ε₂ of the transitions between bands has a local peak of 40 at 2.2 eV. For light polarised across c, the ε₂ of the transitions between bands is already over 1 at 0.3 eV, the lowest energy that is looked at, so no onset is given. A clear window, in which it stays under 1 just above the plasmon, is looked for only where the plasmon lies under 5 eV.", "At 633 nm, depending on the polarisation, it reflects 62% across c and 58% along c, a contrast of 4 points.", "The absorption of a small sphere of it in water has no strong, clear peak between 0.5 and 5 eV, but rises to 44 μm² per μm³ by 5 eV. The sphere's plasmon needs ε₁ near −3.5 and a small ε₂.", "From 2.25 eV to 2.33 eV, ε₁ is negative for one polarisation and positive for another, and that is the widest of several such stretches. But to count as hyperbolic it has to be larger in size than ε₂ in both, and no such range is 0.05 eV wide. Within that stretch it comes nearest at 2.31 eV, where ε is −0.94 + 38i across c and 0.82 + 39i along c.", "The remaining notes are on the crystal's structure and ground state.", "The magnetic order is undecided, since the lowest states are too close to rank with confidence. DFT often gives a metal weak moments that the real one lacks, so this one's may not be real."]}, "run_times": {"this_property": ["r²SCAN single point with independent-particle optics (6 atoms, 1,296 k-points, 324-point k-mesh for the optics, 105 bands, k·p interpolation between the k-points, spin-polarised): 88 s on 4 vCPUs (AMD EPYC)."]}}